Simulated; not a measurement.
{"formula": "Ni5CuGe3", "space_group": "P6_3/mcm", "property": "relaxed structure and formation energy", "method": {"name": "r²SCAN", "program": "dft", "known_error": "On alloys and other crystals with few anions or none in our tests, it missed measured formation enthalpies by 0.05 eV per atom and volumes by 1.5% on average. Its competing phases and elements may have used any of our builds. Put on one zero, their energies agreed within 0.13 meV per atom in nine of ten, but about one magnetic run in fifty ended in another state."}, "notes": ["A learned potential took the relaxation's first steps, and DFT finished it. No distortion of lower symmetry was looked for, except any that an order of spins or orbitals brings, so the crystal may be unstable against one.", "The hull is built from a list of measured and predicted phases of these elements, in the same method. Most of those were relaxed by a learned potential and then loosely by DFT, which in a few left the potential's cell as it was.", "In our tests the cohesive energies of 22 transition metals missed by 0.4 eV per atom on average, and a compound carries its elements' errors in proportion.", "The states at the Fermi level are averaged over about 0.1 eV.", "A label such as Ni1 counts that element's sites, in the structure's order.", "The formation energy is relative to ferromagnetic fcc Ni, fcc Cu and diamond Ge.", "Our list of phases has no other structure of this formula, so none was compared."], "values": {"formation_energy_eV_per_atom": -0.198, "energy_above_hull_meV_per_atom": 42, "cohesive_energy_eV_per_atom": 4.51, "band_gap_eV": 0.0, "states_at_fermi_level_per_eV_per_atom": 0.44, "unenhanced_sommerfeld_coefficient_mJ_per_K2_per_mol_of_atoms": 1.03, "density_g_per_cm3": 9.08, "volume_Å3_per_atom": 11.68, "magnetic_order": "none", "dimensions_of_bonding": 3, "is_polar": false, "nearest_neighbours_Å": {"Ni–Ge": 2.31, "Ni–Cu": 2.5, "Ni–Ni": 2.52}, "neighbours": {"Ni1": "8 Ni (2 at 2.52 and 6 at 2.71 Å) and 6 Ge at 2.57 Å", "Ni2": "5 Ge (1 at 2.31, 2 at 2.34 and 2 at 2.54 Å), 2 Cu at 2.50 Å and 4 Ni at 2.71 Å", "Cu": "6 Ni at 2.50 Å, 2 Cu at 2.52 Å and 6 Ge at 2.79 Å", "Ge": "9 Ni at 2.31 to 2.57 Å and 2 Cu at 2.79 Å"}, "shortest_distances_of_other_pairs_Å": {"Ge–Ge": 3.2}, "lowest_mixture_of_other_formulas": [{"formula": "Ni5Ge3", "space_group": "C2/c", "share_of_atoms": 0.889, "formation_energy_eV_per_atom": -0.27, "structure_is_from": "the Materials Project"}, {"formula": "Cu", "share_of_atoms": 0.111}], "energy_above_that_mixture_meV_per_atom": 42}, "structure": {"cell": {"a": 6.947, "c": 5.032}, "sites": [["Ni", "4d", "1/3", "2/3", 0], ["Ni", "6g", 0.3102, 0, 0.25], ["Cu", "2b", 0, 0, 0], ["Ge", "6g", 0.6423, 0, 0.25]], "relaxed_in": "r²SCAN", "before_relaxation": {"source": "a calculated one from the Alexandria database", "space_group": "P6_3/mcm", "cell": {"a": 7.038, "c": 5.075}, "sites": [["Ni", "4d", "1/3", "2/3", 0], ["Ni", "6g", 0.3102, 0, 0.25], ["Cu", "2b", 0, 0, 0], ["Ge", "6g", 0.6422, 0, 0.25]]}}, "notes_on_the_results": {"notes": ["The relaxed crystal is itself among the listed phases, one from Alexandria.", "No lower state came from starting with parallel or opposed spins."]}, "run_times": {"relaxation_and_ground_state": ["The learned potential PET-OMat, first guess at the structure, which DFT may not use (18 atoms): 11 s on 4 vCPUs (Intel Xeon).", "r²SCAN single point, 10 runs (18 atoms): from 9 s (252 k-points, light settings) to 84 s (175 k-points, spin-polarised, light settings) on 4 vCPUs, summing to 4.7 min.", "r²SCAN single point, 2 runs (spin-polarised, light settings): 9 s (18 atoms, 175 k-points) and 34 s (36 atoms, 100 k-points) on 16 vCPUs (AMD EPYC).", "r²SCAN single point (36 atoms, 126 k-points, spin-polarised, light settings): 5 s on one H100 GPU.", "r²SCAN relaxation, 2 runs (18 atoms): 36 s (216 k-points, 6 steps) and 77 s (490 k-points, 5 steps) on 4 vCPUs (Intel Xeon).", "r²SCAN single point with band energies (18 atoms, 288 k-points, bands at 116 k-points): 67 s on 4 vCPUs (Intel Xeon Platinum 8488C).", "Together these used 43 vCPU-minutes and 5 s of an H100."]}}